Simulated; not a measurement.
{"formula": "ZrCrB4", "space_group": "Pbam", "property": "magnetic ground state among collinear orders", "method": {"name": "r²SCAN", "program": "dft", "known_error": "On metals of V to Ni other than oxides and halides in our tests, it told rightly whether a magnet has a net moment or is an antiferromagnet in 82 of 96, made strong magnets' net moments 14% too large on average, and gave moments to 13 of 22 that have no magnetic order. Its competing phases and elements may have used any of our builds. Put on one zero, their energies agreed within 0.13 meV per atom in nine of ten, but about one magnetic run in fifty ended in another state."}, "notes": ["The moments are spins alone, and a site's is that within a sphere whose radius is about 0.4 of its atom's shortest bond.", "Plain r²SCAN's moments in the antiferromagnetic metals that we tested were about right where the measured ones are large, but 1 to 2 μB too high where those are about 2 μB or less. Plain r²SCAN also gives moments, small or large, to many metals that have no magnetic order."], "caution": "Some of these results are doubtful; see the notes after them.", "values": {"magnetic_order": "antiferromagnetic", "kind_of_order_is_decided_in_this_method": true, "net_moment_μB_per_formula_unit": 0.0, "site_moments_μB": {"Cr": [1.32, -1.32, 1.27, -1.27]}, "list_of_orders": [{"order": "spins opposed in all of the Cr–Cr pairs at 2.50 Å, all at 4.68 Å and all at 4.72 Å", "energy_meV_per_magnetic_atom": -3.8}, {"order": "the ground state's order (spins opposed in all of the Cr–Cr pairs at 2.50 Å, half at 4.68 Å and none at 4.72 Å)", "energy_meV_per_magnetic_atom": -1.6}, {"order": "spins opposed in half of the Cr–Cr pairs at 2.50 Å, half at 4.68 Å and half at 4.72 Å", "energy_meV_per_magnetic_atom": -0.9}, {"order": "parallel spins", "energy_meV_per_magnetic_atom": 0}]}, "structure": {"cell": {"a": 5.832, "b": 11.272, "c": 3.305}, "sites": [["Zr", "4g", 0.1259, 0.1506, 0], ["Cr", "4g", 0.1294, 0.4145, 0], ["B", "4h", 0.0254, 0.6936, 0.5], ["B", "4h", 0.1157, 0.5476, 0.5], ["B", "4h", 0.1331, 0.9677, 0.5], ["B", "4h", 0.211, 0.8132, 0.5]], "relaxed_in": "r²SCAN", "starting_structure": "a calculated one from the Open Quantum Materials Database"}, "ground_state": {"method": "r²SCAN", "program": "dft", "energy_above_hull_meV_per_atom": 0}, "notes_on_the_results": {"notes": ["By their coarse meshes of k-points, the list's energies can be several meV off.", "Spins are opposed in all of the Cr–Cr pairs at 2.45 Å and in none at 3.30 Å.", "This is the lowest state found from 20 collinear starts. The list's distances and energies, per Cr, are from rougher runs with fewer k-points, on the structure relaxed from parallel spins. With the two compared states relaxed and with the full k-points, this state lies 8.5 meV per Cr below parallel spins. The order that is lowest in the list has no final run to set against this one, so the pattern of the opposed spins is in doubt. The list leaves out further states, from +5.9 up."]}}